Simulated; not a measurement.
{"formula": "Ta2PdSe2S4", "space_group": "C2/m", "property": "optical response and colour of a metal", "method": {"name": "r²SCAN+rVV10", "program": "dft", "known_error": "In our tests on 21 metals, its reflectance near 633 nm missed the measured one by 4 percentage points in the median, but by 19 to 28 in copper, TiN and AuAl₂, and in an earlier test by 38 in VN."}, "notes": ["The spectrum is that of independent particles, without local fields or spin–orbit coupling. The free electrons' damping isn't calculated, but taken as 0.1 eV. The transitions between bands are smeared by 0.1 eV, and their lifetimes, which would smooth peaks and dips, are left out.", "A reflectance is a flat surface's at normal incidence, and the colour is that of its mirror reflection in daylight. They and ε are means over polarisations. The film is free-standing and has that mean ε, and the sunlight is AM1.5G. The sphere is far smaller than the wavelength, and a value for a range is a mean over photon energy.", "Local fields would change ε most for light polarised perpendicular to its layers."], "caution": "The crystal's structure or ground state is in some doubt; see the notes after the results.", "values": {"unscreened_plasma_energy_of_free_electrons_eV": null, "polarisation_of_plasmon_and_onset": "none, as they are those of the mean ε", "lowest_plasmon_eV": null, "interband_onset_eV": null, "reflectance_percent": {"450 nm": 36, "550 nm": 35, "633 nm": 34, "650 nm": 34}, "permittivity_at_633_nm": {"ε1": 12, "ε2": 6.3}, "interband_ε2": {"0.5 eV": 8.4, "0.75 eV": 5.7, "1 eV": 12, "1.25 eV": 4.1, "1.5 eV": 3.8, "2 eV": 6.6, "3 eV": 13, "5 eV": 9.6}, "colour_CIELAB": {"L*": 66, "a*": 0, "b*": -2, "C*": 2}, "sunlight_absorbed_by_an_opaque_piece_percent": 65, "daylight_through_a_10_nm_film_percent": 43, "width_of_hyperbolic_range_eV": 0.0, "absorption_of_a_small_sphere_in_water_um2_per_um3": {"400 to 700 nm": 7.7, "700 to 1350 nm": 3.8}, "mean_interband_ε2_from_800_to_2500_nm": 6.6}, "structure": {"cell": {"a": 12.258, "b": 3.327, "c": 10.429, "beta": 118.7}, "sites": [["Pd", "2a", 0, 0, 0], ["Ta", "4i", 0.3116, 0, 0.7005], ["Se", "4i", 0.2283, 0, 0.1337], ["S", "4i", 0.0183, 0, 0.234], ["S", "4i", 0.3398, 0, 0.4681]], "relaxed_in": "r²SCAN+rVV10", "starting_structure": "a calculated one from the Open Quantum Materials Database"}, "ground_state": {"method": "r²SCAN+rVV10", "program": "dft", "energy_above_hull_meV_per_atom": 12, "magnetic_order": "none"}, "notes_on_the_results": {"notes": ["In this method it is a semimetal, whose few free carriers depend on how the Fermi level is smeared. Their plasma energy comes out about 0.4 eV (0.7 along b, 0.3 nearly perpendicular to the ab plane and 0.1 at 10° from a), which is too rough to count as a value, and the plasmon gets none either.", "Up to 8 eV, the mean ε₂ of the transitions between bands has local peaks of 11 at 0.4 eV, 14 at 0.9 eV, 14 at 3.0 eV and 11 at 5.4 eV. It is already over 1 at 0.3 eV, the lowest energy that is looked at, so no onset is given.", "At 633 nm, by axis, ε is 9.3 + 5.6i along b, 11 + 4.1i at 11° from a and 16 + 9.1i at 39° from c. Depending on the polarisation, the reflectance runs from 30 to 40%, a contrast of 10 points.", "Between 0.5 and 5 eV, a small sphere of it in water absorbs with its most prominent peak at 1.28 eV, where its cross-section for each volume is 6.5 μm² per μm³ and ε is −0.75 + 6.6i for the polarisation that absorbs most. By 5 eV that cross-section has risen further, to 32. The sphere's plasmon needs ε₁ near −3.5 and a small ε₂.", "From 5.30 eV to 8 eV, the highest that is looked at, ε₁ is negative for one polarisation and positive for another, and that is the widest of several such stretches. But to count as hyperbolic it has to be larger in size than ε₂ in both, and no such range is 0.05 eV wide. Within that stretch it comes nearest at 5.75 eV, where ε is −3.2 + 7.0i at 14° from c and 2.9 + 6.3i at 15° from a.", "The remaining notes are on the crystal's structure and ground state.", "The crystal lies 12 meV per atom above another structure of this formula, one from OQMD in space group C2/m too but with its atoms arranged differently.", "The ground state's bands, in r²SCAN+rVV10, touch or overlap only slightly, and that functional can close a real gap."]}, "run_times": {"this_property": ["r²SCAN+rVV10 single point with independent-particle optics (9 atoms, 400 k-points, 119 bands, k·p interpolation between the k-points): 58 s on 16 vCPUs (Intel Xeon)."]}}